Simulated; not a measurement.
{"material": "amorphous Ta₄₃Hf₃₆Si₂₁ oxide", "family": "amorphous high-κ oxides", "design": {"base": "Ta", "second": "Hf", "second_percent": 36, "third": "Si", "third_percent": 21, "fourth": null, "fourth_percent": 0, "nitrogen": 0}, "nominal_atomic_percent": {"Hf": 11.2, "O": 68.9, "Si": 6.53, "Ta": 13.37}, "method": "One cell of this glass, which learned potentials quenched from the melt and DFT then relaxed. One cell's values scatter about the glass's. Springs kept the hot anions from pairing. So fast a quench leaves more disorder than a real glass has, and the composition may really crystallise or unmix. VASP then calculated the cells in r²SCAN+rVV10 at one k-point, without spin. A cell counts as relaxed if no force is over 0.15 eV/Å. A learned potential proposes how the ions follow a strain or a field, and directions in which it slides are pinned. That can leave one cell's modulus a fifth too high. The moduli are Voigt's averages, an upper bound. Neighbours are counted within 1.32 times the cation's usual distance to its three nearest anions, and their means are over the cations. The mean bond length averages each kind of bond's median. The formation energy is from the elements' crystals and molecules, whose runs had their own cutoff and k-meshes, with no correction. The electrons' responses are plain r²SCAN's. The spectrum is of independent electrons on a finer mesh, with the empty bands raised by HSE06's shift. Tauc's line is fitted where α is 30,000 to 200,000 per cm, and no gap is given where it ends well below the cells' lowest transitions. The index is at 633 nm, from ε∞ in a finite field, with that spectrum's dispersion.", "check_against_measurements": {"summary": "Against measurements on dense films and bulk glasses of oxides and oxynitrides, this method's mean error, and its root-mean-square error in a change, were: density 1% low and 5% (45 cases); Young's modulus 18% low and 21% (29 cases); index 1% high and 3% (34 cases); dielectric constant κ 3% low and 37% (76 cases); Tauc gap 13% low and 23% (31 cases, and 1 with no value). Over amorphous materials of all sorts, they were 1% high and 2% for 50 bond lengths, and 1% high and 13% for 53 coordination numbers. No formation energy or thermal conductivity was compared.", "properties": {"density": {"bar": "met", "least_change_taken_as_resolved": "12%"}, "Young's modulus": {"bar": "missed, with an error in a change of 21% (23% among films), against a bar of 11% and 64% for predicting no change", "least_change_taken_as_resolved": "26%"}, "refractive index": {"bar": "missed, with an error in a change of 4.1% among films, against a bar of 3.5% and 19% for predicting no change", "least_change_taken_as_resolved": "7%"}, "dielectric constant κ": {"bar": "missed, with an error in a change of 37% (45% among films), against a bar of 15% and 90% for predicting no change", "least_change_taken_as_resolved": "57%"}, "Tauc gap": {"bar": "missed, with an error in a change of 23%, against a bar of 9% and 39% for predicting no change", "least_change_taken_as_resolved": "26%"}, "mean bond length": {"bar": "missed, with an error in a change of 2.7% among films, against a bar of 2% and 22% for predicting no change", "least_change_taken_as_resolved": "4%"}, "mean coordination number": {"bar": "missed, with an error in a change of 13% (15% among films), against a bar of 10% and 69% for predicting no change", "least_change_taken_as_resolved": "17%"}}}, "atoms_in_the_cell": {"Hf": 11, "O": 71, "Si": 7, "Ta": 14}, "density_g_per_cm3": 7.135, "youngs_modulus_gpa": 92.079, "mean_coordination": 5.5, "mean_bond_length_angstrom": 1.951, "formation_energy_ev_per_atom": -3.226, "static_dielectric_constant": 14.089, "refractive_index": 1.981, "tauc_gap_ev": 4.974, "bulk_modulus_gpa": 64.301, "shear_modulus_gpa": 36.501, "electronic_dielectric_constant": 3.798, "hse06_gap_between_levels_at_gamma_ev": 4.737, "failures": [], "structure_from_the_learned_potential": {"cubic_cell_side_angstrom": 11.165, "positions_angstrom": {"Hf": [[2.258, 8.551, 5.528], [5.362, 7.916, 3.407], [9.995, 4.876, 1.877], [10.379, 1.555, 6.724], [7.188, 6.316, 0.418], [5.831, 5.309, 7.979], [10.068, 2.253, 10.093], [8.793, 7.682, 3.089], [6.057, 4.749, 2.948], [0.84, 7.874, 2.245], [5.059, 0.292, 0.133]], "O": [[4.807, 4.8, 6.384], [2.144, 3.02, 1.265], [9.102, 8.742, 7.523], [0.899, 9.307, 0.451], [4.37, 0.309, 9.425], [6.507, 9.402, 6.639], [4.204, 6.137, 8.756], [9.206, 9.745, 10.88], [4.454, 3.717, 2.531], [4.189, 8.748, 4.74], [9.156, 5.681, 0.083], [5.792, 6.496, 1.974], [9.088, 3.103, 2.286], [6.794, 6.892, 7.266], [1.323, 9.899, 9.101], [9.005, 6.351, 6.011], [6.73, 4.186, 1.062], [1.088, 1.496, 6.513], [5.6, 3.197, 8.605], [7.484, 7.767, 10.213], [0.026, 0.182, 2.292], [10.488, 6.514, 3.231], [2.442, 2.679, 9.579], [3.527, 9.041, 7.156], [8.116, 2.738, 9.945], [10.98, 3.656, 0.031], [0.892, 9.349, 3.928], [6.562, 10.176, 10.989], [3.16, 5.24, 10.992], [3.392, 9.737, 11.081], [9.268, 1.1, 0.481], [4.395, 1.993, 4.504], [7.603, 4.255, 7.135], [7.089, 4.268, 4.55], [7.735, 8.264, 1.427], [8.201, 5.793, 2.416], [0.573, 8.917, 6.656], [4.458, 0.69, 6.976], [6.761, 1.951, 5.853], [7.104, 7.787, 4.35], [0.987, 5.228, 9.548], [0.402, 4.236, 3.081], [9.277, 8.934, 4.67], [2.306, 7.622, 10.041], [0.304, 6.364, 0.844], [10.171, 0.065, 8.048], [6.68, 1.886, 3.289], [0.221, 0.713, 10.526], [1.665, 6.999, 3.941], [4.743, 2.347, 10.695], [9.637, 5.617, 8.652], [10.188, 8.933, 2.163], [10.243, 2.982, 8.201], [2.009, 1.882, 3.997], [6.5, 5.146, 9.987], [2.828, 10.728, 5.417], [2.823, 7.887, 1.778], [2.691, 4.497, 4.72], [10.133, 0.41, 5.104], [3.204, 2.715, 7.118], [0.097, 4.923, 6.053], [2.827, 6.66, 6.08], [9.206, 3.102, 5.763], [4.654, 7.428, 11.033], [10.768, 7.948, 9.46], [8.68, 11.109, 2.82], [5.709, 10.922, 4.656], [3.946, 0.818, 1.781], [6.703, 1.534, 0.686], [5.058, 9.219, 1.876], [4.727, 6.062, 4.154]], "Si": [[3.571, 6.583, 10.128], [5.894, 1.329, 4.591], [7.562, 3.347, 5.752], [1.976, 9.188, 10.365], [3.791, 5.55, 5.419], [7.729, 9.086, 11.111], [4.0, 8.529, 0.9]], "Ta": [[7.845, 8.069, 6.318], [2.801, 1.422, 5.714], [4.097, 2.011, 8.639], [10.717, 6.247, 10.156], [10.384, 10.321, 3.8], [1.005, 5.287, 4.441], [4.755, 10.074, 6.257], [10.596, 10.762, 0.617], [8.107, 1.528, 2.037], [9.55, 4.87, 6.975], [6.453, 3.248, 10.581], [1.83, 3.908, 10.783], [3.259, 2.297, 2.631], [10.818, 9.427, 8.136]]}}, "structure_relaxed_by_dft": {"cubic_cell_side_angstrom": 11.07, "positions_angstrom": {"Hf": [[2.148, 8.419, 5.597], [5.239, 7.994, 3.404], [9.888, 4.808, 1.829], [10.221, 1.569, 6.652], [7.088, 6.341, 0.333], [5.756, 5.265, 7.832], [10.019, 2.084, 9.875], [8.708, 7.611, 3.039], [6.013, 4.852, 2.898], [0.903, 7.762, 2.206], [5.042, 0.277, 0.145]], "O": [[4.749, 4.686, 6.243], [2.127, 3.083, 1.31], [8.981, 8.824, 7.493], [0.939, 9.223, 0.522], [4.38, 0.263, 9.332], [6.428, 9.328, 6.687], [4.138, 6.106, 8.599], [9.282, 9.66, 10.686], [4.525, 3.655, 2.525], [4.058, 8.611, 4.84], [9.069, 5.703, 0.101], [5.76, 6.629, 1.949], [8.933, 3.066, 2.224], [6.708, 6.824, 7.103], [1.299, 9.943, 9.094], [8.932, 6.344, 5.937], [6.609, 4.281, 0.977], [1.01, 1.43, 6.441], [5.543, 3.172, 8.497], [7.452, 7.761, 10.014], [0.174, 0.206, 2.429], [10.42, 6.431, 3.184], [2.358, 2.598, 9.528], [3.423, 8.878, 7.253], [8.08, 2.718, 9.826], [10.843, 3.608, 11.02], [0.917, 9.219, 3.975], [6.642, 10.191, 10.861], [3.151, 5.201, 10.858], [3.407, 9.682, 10.982], [9.179, 1.068, 0.394], [4.377, 1.889, 4.468], [7.516, 4.194, 7.023], [6.961, 4.109, 4.44], [7.781, 8.228, 1.326], [8.094, 5.735, 2.432], [0.498, 9.003, 6.717], [4.405, 0.698, 6.929], [6.712, 1.831, 5.837], [7.006, 7.798, 4.288], [0.991, 5.189, 9.395], [0.305, 4.1, 3.062], [9.205, 8.797, 4.661], [2.296, 7.598, 9.97], [0.379, 6.239, 0.829], [10.045, 0.335, 8.268], [6.721, 1.531, 3.308], [0.354, 0.745, 10.663], [1.676, 6.905, 3.903], [4.687, 2.335, 10.587], [9.491, 5.627, 8.575], [10.19, 8.835, 2.178], [10.132, 3.07, 8.057], [1.974, 1.845, 3.978], [6.481, 5.146, 9.793], [2.744, 10.58, 5.489], [2.945, 7.832, 1.834], [2.657, 4.407, 4.56], [9.839, 0.297, 5.173], [3.116, 2.703, 7.075], [0.087, 4.858, 6.007], [2.707, 6.496, 6.056], [9.118, 3.066, 5.627], [4.681, 7.38, 10.87], [10.733, 7.899, 9.354], [8.787, 10.875, 2.58], [5.573, 10.654, 4.662], [3.895, 0.823, 1.755], [6.624, 1.608, 0.687], [5.093, 9.275, 1.798], [4.656, 6.077, 4.094]], "Si": [[3.545, 6.54, 9.993], [5.838, 1.155, 4.599], [7.47, 3.249, 5.665], [1.971, 9.162, 10.303], [3.715, 5.463, 5.318], [7.777, 9.059, 10.92], [4.054, 8.476, 0.863]], "Ta": [[7.803, 8.045, 6.237], [2.756, 1.386, 5.683], [4.037, 1.982, 8.589], [10.632, 6.186, 10.035], [10.342, 10.204, 3.831], [0.942, 5.208, 4.369], [4.647, 9.919, 6.353], [10.534, 10.699, 0.78], [8.05, 1.461, 1.962], [9.449, 4.822, 6.916], [6.412, 3.256, 10.431], [1.776, 3.88, 10.699], [3.253, 2.302, 2.637], [10.65, 9.484, 8.22]]}}, "run_times": ["melt and quench on the learned potential PET-MAD-S 1.6 (with VASP's single points, to correct its pressure), 6 runs (96 to 103 atoms): 8,028 to 10,809 s each on 4 vCPUs (AMD EPYC).", "r²SCAN+rVV10 relaxation in VASP, 6 runs (96 to 103 atoms): 424 to 1,534 s each on 16 vCPUs (AMD EPYC, Intel Xeon).", "r²SCAN response to a field in VASP, 4 runs (96 to 103 atoms): 1,162 to 3,221 s each on 16 vCPUs (AMD EPYC, Intel Xeon).", "r²SCAN+rVV10 force constants in VASP, 4 runs (96 to 103 atoms): 691 to 1,196 s each on 16 vCPUs (AMD EPYC, Intel Xeon).", "r²SCAN+rVV10 elastic constants in VASP, 6 runs (96 to 103 atoms): 841 to 1,343 s each on 16 vCPUs (AMD EPYC, Intel Xeon).", "HSE06 levels in VASP, 4 runs (96 to 103 atoms): 211 to 496 s each on 16 vCPUs (AMD EPYC, Intel Xeon).", "r²SCAN optical spectrum in VASP, 4 runs (96 to 103 atoms): 709 to 957 s each on 16 vCPUs (AMD EPYC, Intel Xeon).", "r²SCAN response to a field in VASP (again, by damped steps, as the Born charges had missed their sum rule), 2 runs (96 to 103 atoms): 1,661 to 2,785 s each on 16 vCPUs (Intel Xeon)."]}